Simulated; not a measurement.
{"formula": "HfPd5Sb", "space_group": "P4/mmm", "property": "Mössbauer parameters", "of": {"nucleus": "121Sb"}, "method": {"name": "r²SCAN", "program": "dft", "known_error": "In our tests its isomer shifts missed 16 measured ones by 0.5 mm/s on average, and its quadrupole couplings missed 83 measured ones of various elements, three of them Sb's, by 10% in the median."}, "notes": ["The parameters are for atoms at rest. Velocities are for the γ ray of 37.13 keV. The coupling is eQVzz, for the ground level's tabulated quadrupole moment Q of −543 mb (Stone, IAEA, INDC(NDS)-0833, 2021).", "The isomer shift is against InSb, from the density at the nucleus by a straight line that is fitted to the measured shifts of 16 sites. In our tests that line put InSb itself at +0.47 mm/s, and not at zero. How well it ranks similar crystals hasn't been tested.", "Spin–orbit coupling is left out, which can move the gradients at and beside Hf and Sb. In our tests it moved some heavy elements' by next to nothing, and Bi's in Bi₂Se₃ by over half."], "caution": "Some of these results are doubtful; see the notes after them.", "structure": {"cell": {"a": 4.019, "c": 7.523}, "sites": [["Hf", "1a", 0, 0, 0], ["Pd", "1c", 0.5, 0.5, 0], ["Pd", "4i", 0, 0.5, 0.2599], ["Sb", "1d", 0.5, 0.5, 0.5]], "relaxed_in": "r²SCAN", "starting_structure": "a calculated one from the Alexandria database"}, "values": {"sites": {"Sb": {"isomer_shift_mm_per_s": 1.13, "quadrupole_coupling_mm_per_s": -0.89, "Vzz_1e21_V_per_m2": 2.02, "asymmetry": 0, "Vzz_axis": "along c"}}}, "ground_state": {"method": "r²SCAN", "program": "dft", "energy_above_hull_meV_per_atom": 26, "magnetic_order": "none"}, "notes_on_the_results": {"notes": ["At Sb, a coarser mesh of k-points changes the quadrupole coupling by 0.07 mm/s.", "By Löwdin's projections, Sb's valence shell holds 1.60 s and 3.46 p electrons, of which the p orbital along the axis of Vzz holds 1.11 electrons, and the two across it 1.17 each on average. These counts move charge from anions to cations, so they compare only between sites with like neighbours, and to about 0.03 electron. In our tests an imbalance of under 0.2 electron followed the gradient poorly. In a few test crystals an s electron was worth about −19 mm/s of shift, and a p electron +1."]}, "run_times": {"this_property": ["r²SCAN single point with electric field gradients (7 atoms, 3,150 k-points): 13 s on 16 vCPUs (AMD EPYC).", "r²SCAN single point with electric field gradients (7 atoms, 1,452 k-points): 30 s on 4 vCPUs (AMD EPYC).", "r²SCAN single point (7 atoms, 720 k-points): 24 s on 4 vCPUs (AMD EPYC).", "Together these used 7.1 vCPU-minutes."]}}